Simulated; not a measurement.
{"property": "migration barrier, by several methods", "host": "ZrO2", "host_structure": "monoclinic", "defect": "interstitial H", "charge": 1, "unpaired_electrons": 0, "definition": "The highest point of the lowest path that was found on which the guest can travel without end in at least one direction, counted from the defect's lowest form (a form is a relaxed local minimum), at a fixed charge and spin. As for diffusion in equilibrium, the path needn't pass through that form, though a guest that starts there has to get out of it first. The guest may take a host atom's site while that atom stays beside it (within 3.3 Å for the lowest form, unless the path has a lower one, and about 4.7 Å on the way, or 0.3 Å more in the larger cell). It leaves out the energy to form the defect, and any trapping at others. That path is r²SCAN's, for travel within the (1 0 0) plane. A rough first look in r²SCAN tried the charges +1 and −1. This one was taken as the lowest of those over part of the gap. It needn't be the stable one at a given Fermi level.", "in_every_method": "The structures are r²SCAN's, in fixed supercells on the host's r²SCAN lattice, and the other methods' values are at those. A method shares the doubts of those that it builds on. There is no zero-point, thermal or spin–orbit term, and the two functionals have no added dispersion term. The values are for supercells with no spin polarisation, and a state with opposite moments on two parts of the defect can be lower. A charged cell has a uniform background, and no correction, which would nearly cancel in a barrier.", "check_against_measurements": "The only measured barriers of interstitials in oxides were of H, Li and He in TiO₂, SnO₂ and In₂O₃. The methods agreed far better with each other than with those. The search can miss a lower form or path, which no later method would mend, and a measured barrier can include trapping or be along a harder direction.", "methods": [{"method": "r²SCAN", "program": "dft", "how": "Plane-wave PAW DFT, on the host's r²SCAN lattice, with the supercell fixed and all atoms free. Forms were relaxed from many starts and joined by climbing-image elastic bands, in r²SCAN at 420 eV, in 96 sites with one mean-value k-point. The search then went on from its low forms and hops in 240 sites with the Γ point. In all it took 93 relaxations and 50 bands in r²SCAN. r²SCAN's barrier is from single points on the deciding structures, at 520 eV with one mean-value k-point. Those runs were made earlier, and aren't among the times below.", "known_error": "It missed 5 measured barriers in oxides by 0.42 eV on average (at worst 1.16 too low).", "barrier_eV": 0.48}, {"method": "HSE06", "program": "dft", "how": "r²SCAN's value, plus the change from r²SCAN to HSE06 in self-consistent single points, in 96 sites at 520 eV with one mean-value k-point.", "known_error": "It missed 5 measured barriers in oxides by 0.44 eV on average (at worst 1.17 too low).", "barrier_eV": 0.47}, {"method": "RPA+ on r²SCAN's orbitals", "program": "dft", "how": "r²SCAN's value, plus the change from r²SCAN to exact exchange with random-phase correlation and a local short-range correction, evaluated once on r²SCAN's orbitals. That is for the whole cell of 96 sites at 500 eV, without the cores' correlation, at the one k-point (½, ½, 0).", "known_error": "It missed 5 measured barriers in oxides by 0.47 eV on average (at worst 1.16 too low). Another k-point moved its change by up to 0.24 eV in a test with a small gap, and by 0.03 or less in four others.", "barrier_eV": 0.52, "each_run_with_its_scf": ["26.9 minutes on 32 vCPUs, with 28 GiB", "27.0 minutes on 32 vCPUs, with 28 GiB"]}, {"method": "RPA+ on HSE06's orbitals", "program": "dft", "how": "HSE06's value, plus the change from HSE06 to exact exchange with random-phase correlation and a local short-range correction, evaluated once on HSE06's orbitals. That is for the whole cell of 96 sites at 500 eV, without the cores' correlation, at the one k-point (½, ½, 0).", "known_error": "It missed 5 measured barriers in oxides by 0.47 eV on average (at worst 1.16 too low). Other k-points moved its change by up to 0.05 eV in five hops in Si and Ge.", "barrier_eV": 0.52, "each_run_with_its_scf": ["32.1 minutes on 32 vCPUs, with 40 GiB", "42.9 minutes on 32 vCPUs, with 40 GiB"]}, {"method": "CCSD(T) embedded in RPA+", "program": "dft", "how": "The value in RPA+ on HSE06's orbitals, plus the change when coupled cluster with singles, doubles and perturbative triples replaces it for 56 electrons on and around 1 H, 5 O and 2 Zr, in the same cell and at the same k-point. It keeps about 8 to 11 virtual natural orbitals for each occupied one, with an MP2 correction for more. The rest of the crystal stays in RPA+.", "known_error": "It missed 5 measured barriers in oxides by 0.46 eV on average (at worst 1.13 too low). A larger region or more virtual orbitals moved it by up to 0.03 eV in five simple closed-shell hops.", "barrier_eV": 0.5, "each_run_with_its_scf_and_rpa": ["68.0 minutes on 32 vCPUs, with 40 GiB", "73.4 minutes on 32 vCPUs, with 40 GiB"]}], "warnings_in_those_runs": {"correlation_precision": "With these settings, the correlated method runs partly below double precision."}, "structures": {"about": "r²SCAN's places in the smaller cell, in Å, of the atoms near the change, at the minimum and then at the saddle, where like atoms are paired by nearness. The saddle needn't lie beside the minimum, so the arrows needn't show a single hop, and an atom's periodic image may be nearer to the guest than the place that is shown. A star marks CCSD(T)'s region.", "unit_cell_ang": [[5.154, 0.0, 0.0], [0.0, 5.226, 0.0], [-0.872, 0.0, 5.259]], "supercell_ang": [[-1.744, 0.0, 10.518], [9.436, 0.0, 5.259], [-0.872, 10.451, 5.259]], "atoms": ["H* 0.00 0.00 0.00 → -0.48 1.30 0.60", "O* -0.38 -0.77 0.47 → -0.48 -0.92 0.63", "O* -0.99 1.63 -0.37 → -0.92 1.65 -0.21", "O* -1.46 0.79 2.25 → -1.42 0.81 2.24", "O* 1.37 1.27 1.32 → 1.36 1.32 1.31", "Zr* 0.74 2.78 -0.08 → 0.89 2.89 -0.11", "Zr* -2.34 0.21 0.34 → -2.30 0.04 0.37", "O* 1.81 1.19 -1.29 → 1.84 1.24 -1.31", "Zr 0.31 -0.24 2.60 → 0.30 -0.30 2.57", "Zr 0.81 -2.54 -0.12 → 0.72 -2.44 -0.09", "O 0.02 -1.82 -2.02 → -0.02 -1.79 -2.00", "O 1.82 -1.42 1.55 → 1.86 -1.39 1.56", "O 2.33 -1.33 -1.08 → 2.31 -1.31 -1.07", "O -0.46 4.29 0.63 → -0.41 4.30 0.62", "Zr 1.19 -0.29 -2.74 → 1.17 -0.27 -2.71", "Zr 2.98 0.16 0.34 → 2.97 0.17 0.34", "O -0.55 0.80 -3.00 → -0.56 0.84 -2.97"]}, "run_times": ["r²SCAN single point, in the DFT code, 2 runs (97 atoms): 10 to 16 s each on 16 vCPUs (AMD EPYC).", "HSE06 single point, in the DFT code, 2 runs (97 atoms): 60 to 69 s each on 16 vCPUs (AMD EPYC).", "RPA+ single point on r²SCAN's orbitals, in the DFT code, 2 runs (97 atoms): 1,613 to 1,619 s each on 32 vCPUs (AMD EPYC).", "RPA+ single point on HSE06's orbitals, in the DFT code, 2 runs (97 atoms): 1,929 to 2,576 s each on 32 vCPUs (AMD EPYC).", "CCSD(T) within RPA+ single point on HSE06's orbitals, in the DFT code, 2 runs (97 atoms): 4,080 to 4,407 s each on 32 vCPUs (AMD EPYC)."]}